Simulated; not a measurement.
{"formula": "NbCrPt2", "space_group": "P4/mmm", "property": "relaxed structure and formation energy", "method": {"name": "r²SCAN", "program": "dft", "known_error": "On magnetic metals in our tests, it missed measured formation enthalpies by 0.08 eV per atom and volumes by 2% on average. Its competing phases and elements may have used any of our builds. Put on one zero, their energies agreed within 0.13 meV per atom in nine of ten, but about one magnetic run in fifty ended in another state."}, "notes": ["A learned potential took the relaxation's first steps, and DFT finished it. No distortion of lower symmetry was looked for, except any that an order of spins or orbitals brings, so the crystal may be unstable against one.", "The values with spin–orbit coupling rest on a further run, with no atom moved and the spins started along c. All the others leave it out.", "The hull is built from a list of measured and predicted phases of these elements, in the same method. Most of those were relaxed by a learned potential and then loosely by DFT, which in a few left the potential's cell as it was.", "In our tests the cohesive energies of 22 transition metals missed by 0.4 eV per atom on average, and a compound carries its elements' errors in proportion.", "The states at the Fermi level are averaged over about 0.1 eV.", "The formation energy is relative to bcc Nb, antiferromagnetic bcc Cr and fcc Pt.", "Our list of phases has no other structure of this formula, so none was compared.", "r²SCAN puts the magnetic metals Cr, Fe and Co too low in energy beside many of their compounds, so one that has been made can seem unstable, most of all where that element is among its competing phases. In our tests, the formation energies of CoSb, Co₂P, Zr₂Co, HfCo₂, FeGe, FeSi and Cr₃Si lay about 0.1 to 0.2 eV per atom above measured ones, but those of Pt's alloys with Cr or Fe (CrPt₃, FePt, FePt₃ and Fe₃Pt) lay about as far below.", "r²SCAN can give a metal moments that are too large, or that the real one lacks, and can choose the wrong order."], "values": {"formation_energy_eV_per_atom": -0.512, "energy_above_hull_meV_per_atom": 81, "cohesive_energy_eV_per_atom": 5.83, "band_gap_eV": 0.0, "states_at_fermi_level_per_eV_per_atom": 0.85, "unenhanced_sommerfeld_coefficient_mJ_per_K2_per_mol_of_atoms": 2.01, "density_g_per_cm3": 14.6, "volume_Å3_per_atom": 15.21, "magnetic_order": "ferrimagnetic", "kind_of_order_is_decided_in_this_method": true, "net_moment_μB_per_formula_unit": 2.02, "formation_energy_with_spin_orbit_eV_per_atom": -0.506, "band_gap_with_spin_orbit_eV": 0.0, "states_at_fermi_level_with_spin_orbit_per_eV_per_atom": 0.82, "dimensions_of_bonding": 3, "is_polar": false, "nearest_neighbours_Å": {"Nb–Cr": 2.76, "Pt–Pt": 2.76}, "neighbours": {"Nb": "4 Cr at 2.76 Å and 8 Pt at 2.79 Å [cuboctahedron]", "Cr": "4 Nb at 2.76 Å and 8 Pt at 2.79 Å [cuboctahedron]", "Pt": "4 Pt at 2.76 Å, 4 Nb at 2.79 Å and 4 Cr at 2.79 Å [cuboctahedron]"}, "shortest_distances_of_other_pairs_Å": {"Nb–Nb": 3.91, "Cr–Cr": 3.91}, "lowest_mixture_of_other_formulas": [{"formula": "CrPt", "space_group": "P4/mmm", "share_of_atoms": 0.5, "formation_energy_eV_per_atom": -0.477, "structure_is_from": "the Materials Project"}, {"formula": "NbPt", "space_group": "P4/mmm", "share_of_atoms": 0.5, "formation_energy_eV_per_atom": -0.71, "structure_is_by_analogy": true}], "energy_above_that_mixture_meV_per_atom": 81}, "structure": {"cell": {"a": 3.91, "c": 3.981}, "sites": [["Nb", "1a", 0, 0, 0], ["Cr", "1c", 0.5, 0.5, 0], ["Pt", "2e", 0, 0.5, 0.5]], "relaxed_in": "r²SCAN", "before_relaxation": {"source": "a calculated one from the Alexandria database", "space_group": "P4/mmm", "cell": {"a": 3.895, "c": 4.03}, "sites": [["Nb", "1a", 0, 0, 0], ["Cr", "1c", 0.5, 0.5, 0], ["Pt", "2e", 0, 0.5, 0.5]]}}, "run_times": {"relaxation_and_ground_state": ["The learned potential PET-OMat, first guess at the structure, which DFT may not use (4 atoms): 8 s on 4 vCPUs (Intel Xeon).", "r²SCAN single point, 2 runs (4 atoms, spin-polarised): 6 s (500 k-points, light settings) and 8 s (150 k-points) on 4 vCPUs (AMD EPYC).", "r²SCAN relaxation (4 atoms, 588 k-points, spin-polarised, 6 steps): 14 s on 4 vCPUs (AMD EPYC).", "r²SCAN relaxation, 5 runs (spin-polarised): from 11 s (8 atoms, 300 k-points, 5 steps) to 23 s (16 atoms, 196 k-points, 5 steps) on 16 vCPUs (AMD EPYC), summing to 82 s.", "r²SCAN single point, 14 runs: from 3 s (4 atoms, 500 k-points, light settings) to 29 s (16 atoms, 196 k-points, spin-polarised, light settings) on 4 vCPUs (AMD EPYC), summing to 2.8 min.", "r²SCAN single point (16 atoms, 392 k-points, spin-polarised): 25 s on 16 vCPUs (AMD EPYC).", "r²SCAN single point with band energies (4 atoms, 3,528 k-points, bands at 307 k-points, spin-polarised): 12 s on 16 vCPUs (AMD EPYC).", "r²SCAN single point with density of states (4 atoms, 2,662 k-points, spin-polarised): 12 s on 16 vCPUs (AMD EPYC).", "r²SCAN+SOC single point with density of states (4 atoms, 2,662 k-points): 24 s on 16 vCPUs (AMD EPYC).", "Together these used 55 vCPU-minutes."]}}